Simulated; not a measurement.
{"formula": "Ba4Ti3O10", "space_group": "Fmm2", "property": "point defect", "of": {"defect": "O vacancy", "site": ["O", "8c", 0, 0.068, 0.5158]}, "method": {"name": "r²SCAN supercell at one k-point, searched from several starting structures in PBEsol, corrected for its size, and set against HSE06's band edges", "program": "VASP 6.6.1, with our DFT code for the band edges and the permittivity, and pydefect 0.10.1 for the correction", "known_error": "Seven anion vacancies' levels were 0.6 eV from measured ones on average; formation energies were 0.5 eV off for Schottky and Frenkel pairs, nearly all in halides, and a like calculation of neutral oxygen vacancies was 0.8 eV off."}, "notes": ["In such a compound of Ti, HSE06's gap may be too wide as well as too narrow, and the levels' depths err with it. The edges' error also passes into the formation energies of charged states, and of those with a shallow or localised carrier.", "The remaining notes are on the crystal's structure and ground state.", "The gap in r²SCAN is typically 20 to 30% too narrow, by our tests."], "caution": "Some of these results are doubtful; see the notes after them.", "structure": {"cell": {"a": 5.701, "b": 29.168, "c": 5.722}, "sites": [["Ba", "8c", 0, 0.0677, 0], ["Ba", "8c", 0, 0.2016, 0.0016], ["Ti", "4a", 0, 0, 0.4855], ["Ti", "8c", 0, 0.1374, 0.4879], ["O", "8c", 0, 0.068, 0.5158], ["O", "8c", 0, 0.2036, 0.5152], ["O", "8d", 0.244, 0, 0.2691], ["O", "16e", 0.2446, 0.1369, 0.2669]], "relaxed_in": "r²SCAN", "starting_structure": "a calculated one from the Materials Project"}, "values": {"host_band_gap_eV": 3.84, "stable_charges": [2, 1, 0], "further_charges_may_be_stable": true, "transition_levels": [{"charges": "+2/+1", "above_valence_band_eV": 3.28, "below_conduction_band_eV": 0.56}, {"charges": "+1/0", "above_valence_band_eV": null, "below_conduction_band_eV": null}], "formation_energy_with_fermi_level_at_valence_band_top_eV": {"+2": -6.54, "+1": -3.26, "0": null}, "formation_energy_with_fermi_level_in_mid_gap_eV": -2.7, "growth_for_these_energies": {"favours_the_defect": "most", "chemical_potentials_from_elements_at_0_K_eV": {"O": -5.41}, "in_equilibrium_with": ["solid Ba₂TiO₄ from the Materials Project", "solid BaTiO₃ from the Materials Project", "solid Ti₂O from the Materials Project"]}, "opposite_growth": {"chemical_potentials_from_elements_at_0_K_eV": {"O": -1.1}, "in_equilibrium_with": ["O₂ gas at 1000 K and 1 bar"], "adds_to_formation_energy_eV": 4.31}, "unpaired_electrons": {"+2": 0, "+1": 1}, "capture_of_a_carrier": {"charge_before": 1, "captures": "hole", "zero_phonon_line_eV": 3.28, "relaxation_energy_eV": 0.52, "mean_phonon_energy_meV": 59, "huang_rhys_factor": 8.9, "classical_barrier_to_nonradiative_capture_eV": 3.64, "emission_peak_if_radiative_eV": 2.76, "emission_width_at_300_K_eV": 0.46}}, "ground_state": {"method": "r²SCAN", "program": "our DFT code", "energy_above_hull_meV_per_atom": 3, "magnetic_order": "none"}, "notes_on_the_results": {"notes": ["Charges from +2 to 0 were calculated, in a supercell of 85 atoms whose images lie 9.0 Å apart. There, at one mean-value k-point, away from Γ, VASP relaxed eight defect structures with PBEsol, and then, with r²SCAN, the best at each charge that the defect held. A relaxation stops, often at its first step in the second functional, once it is predicted to gain under 4 meV more in the first or 8 meV in the second, and that gain is counted. One that runs out of steps may have up to 50 meV left. The size correction (after Kumagai and Oba) uses a static permittivity of 29 to 44 by axis. Of three sites it is on the one that is lowest at a charge of +2, by 0.06 and 0.65 eV in PBEsol. Its other charges were started only there, and on another site its levels may differ. Of the four sites that O has, only three were calculated.", "Aligned by the mean electrostatic potential, HSE06's valence-band top lies 0.72 eV below r²SCAN's, and its conduction-band bottom 0.43 eV above r²SCAN's, whose gap is 2.69 eV with the supercell's settings. Unless it is said below, a deep level stays put while those edges move, so its depth changes by that edge's shift.", "The level (+1/0) isn't given: a further electron may well be held like the one before it, but this method can't show how deeply. It isn't known whether the defect can turn negative.", "At a charge of +2, its 2 nearest Ti (at first 1.99 to 2.03 Å away) move about 0.25 Å outwards. At a charge of +1, with one unpaired electron and 79% of the atoms' spin on four Ti, its 2 nearest Ti (at first 1.99 to 2.03 Å away) move about 0.25 Å outwards.", "These energies put the crystal 3 meV per atom above its competing phases of other formulas, which is within the functional's error, so it is taken as level with them, which narrows the chemical potentials' range or fixes them.", "At a charge of +1 the defect can capture a hole from the valence-band top, which frees 3.28 eV. The atoms then move, by 2.2 amu^½ Å in mass-weighted distance, and give 0.52 eV to phonons, so the emission peaks at 2.76 eV. Of that relaxation, 0.24 eV is the correction for the cell's size, mostly for the ions' polarisation beyond it. The motion and its forces are only those within the cell. By the forces that set off that motion, the phonons' mean energy is 59 meV, and so the Huang–Rhys factor is 8.9. That makes the band 0.41 eV wide at half its height in the cold, and 0.46 eV at 300 K. The two states' parabolas cross 3.6 eV up, which is the classical barrier to capture without light. Any error in HSE06's gap passes into these energies. Stiff modes rule the phonons' mean energy, so the Huang–Rhys factor is a lower bound. The hole is taken from its band's edge, though by this method it first traps itself in this crystal, by 0.42 eV, which would lower the zero-phonon line by as much. In our tests in GaN, this method's emission peaks were 0.15 to 0.9 eV too low.", "These numbers aren't settled, and are only for information. With the Fermi level at the valence-band top, the formation energy came out at 0.57 eV or less at a charge of 0. A bound isn't a run's energy, but that of the next charge with a weakly bound carrier added.", "O₂ is taken as no richer than at 1000 K and 1 bar, and all else is at 0 K. With the Fermi level less than 3.27 eV above the valence-band top its energy is below zero, so it would form until it had pushed the Fermi level back."]}, "run_times": {"this_property": ["Our DFT code, r²SCAN single point (17 atoms, 40 k-points): 17 s on 4 vCPUs (AMD EPYC).", "Our DFT code, HSE06 single point with band energies (17 atoms, 49 k-points, bands at 4 k-points): 2.2 min on 16 vCPUs (AMD EPYC).", "Our DFT code, r²SCAN single point with band energies (17 atoms, 81 k-points, bands at 4 k-points): 24 s on 4 vCPUs (AMD EPYC).", "Our DFT code, r²SCAN DFPT Γ-point phonons, permittivity and Born charges with their ground state (17 atoms, 60 k-points, further k-points of its own for the field's response): 45 s on 16 vCPUs (AMD EPYC).", "pydefect, finite-size charge corrections, 15 runs: 2 to 8 s each on 4 vCPUs (Intel Xeon), summing to 51 s.", "Its runs, timed or not, include those on the perfect crystal, and any on an element, but not those behind its hull of competing phases."]}}